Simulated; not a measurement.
{"formula": "Li2Pt3B", "space_group": "P4_332", "property": "sound speeds, the Debye temperature, and rough estimates of the thermal conductivity", "method": {"name": "Christoffel's equation for sound, starting from the crystal as relaxed in RPBE", "program": "dft", "in_general": "The elastic constants, from strained cells in the ground state's own method, give the speeds and the Debye temperature. Cahill's model gives the conductivity of a glass, and Slack's formula a rough one for the crystal, with no scattering calculated and the anharmonicity guessed from Poisson's ratio. In our test on 51 measured crystals, with r²SCAN's elastic constants, Slack's was typically off by a factor of 2.6, either way. The ground state's own program gives the stresses. Our own scripts fit the elastic constants to them, and apply the published formulas."}, "values": {"longitudinal_sound_speed_of_a_polycrystal_in_km/s": null, "shear_sound_speed_of_a_polycrystal_in_km/s": null, "Debye_mean_of_the_sound_speeds_in_km/s": null, "highest_sound_speed_in_any_direction_in_km/s": null, "lowest_sound_speed_in_any_direction_in_km/s": null, "acoustic_impedance_of_a_polycrystal_in_MRayl": null, "Debye_temperature_from_the_elastic_constants_in_K": null, "least_lattice_thermal_conductivity_at_300_K_by_Cahill's_model_in_W/(m_K)": null, "lattice_thermal_conductivity_at_300_K_by_Slack's_formula_in_W/(m_K)": null}, "structure": {"cell": {"a": 6.878}, "sites": [["Li", "8c", 0.4458, 0.4458, 0.4458], ["Pt", "12d", 0.125, 0.6895, 0.5605], ["B", "4a", 0.125, 0.125, 0.125]], "relaxed_in": "RPBE", "starting_structure": "a measured one from the Crystallography Open Database"}, "notes_on_the_results": {"notes": ["Sound, from the elastic constants by the DFT code's RPBE: not settled. Two cells with opposite strains lie on average 4.80 meV per atom lower than they would if their stress were linear in the strain, so the stresses give no reliable elastic constants. That happens where a strain of that size tips the atoms towards another arrangement."]}, "run_times": {"this_calculation": ["RPBE relaxation in a fixed cell for the elastic constants, 3 runs (24 atoms, 10×10×10 k-mesh): from 24 s (2 steps) to 32 min (13 steps) on 16 vCPUs, summing to 41 min.", "RPBE single point for the elastic constants (24 atoms, 10×10×10 k-mesh): 24 s on 16 vCPUs (Intel Xeon).", "Together these used 11 vCPU-hours."]}}